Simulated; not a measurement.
{"formula": "KCoF3", "space_group": "Pm-3m", "property": "the optical frequencies, with the atoms that move in each", "method": {"name": "lattice dynamics at Γ, starting from the crystal as relaxed in RPBE", "program": "our DFT code", "run_in": "RPBE", "as_run": ["Our DFT code calculated the vibrations at Γ by perturbation theory in RPBE, for the relaxed crystal, in its magnetic order and averaged over that order's domains."], "in_general": "The harmonic frequencies at the zone centre of the primitive cell are calculated in the ground state's own method and magnetic order, for a metal or an insulator. They leave out the longitudinal shift, anharmonicity and the rest of the zone, so they can't show that a crystal is stable. Against 15 or more crystals' measurements, r²SCAN's and HSE06's highest frequency was typically 2 or 3% off, more if soft. Our DFT code gives the force constants, or VASP the forces on displaced atoms, from which our own scripts take them. The scripts impose the crystal's symmetry and the acoustic sum rule, and find the modes."}, "notes": ["Our DFT code calculated the vibrations at Γ by perturbation theory in RPBE, for the relaxed crystal, in its magnetic order and averaged over that order's domains."], "values": {"lowest_optical_vibration_at_Γ_in_cm⁻¹": 111, "highest_vibration_at_Γ_without_the_longitudinal_shift_in_cm⁻¹": 326}, "structure": {"cell": {"a": 4.201}, "sites": [["K", "1a", 0, 0, 0], ["Co", "1b", 0.5, 0.5, 0.5], ["F", "3c", 0, 0.5, 0.5]], "relaxed_in": "RPBE", "starting_structure": "a measured one from the Crystallography Open Database"}, "notes_on_the_results": {"notes": ["Optical vibrations at Γ in cm⁻¹, each with the element that has the largest share of its kinetic energy: 111 (×3, 74% K), 158 (×3, 100% F), 199 (×3, 55% F), 326 (×3, 93% F). In a polar crystal these are the transverse frequencies.", "Each element's frequency in cm⁻¹, if one of its atoms moved in every primitive cell, all in step, with the other atoms held, as a root mean square over sites and directions: K 96, Co 164 and F 221. The root mean square of all the frequencies at Γ, with the three acoustic ones as zero, is 191 cm⁻¹."]}, "run_times": {"this_calculation": ["Our DFT code, RPBE DFPT Γ-point phonons with their ground state (10 atoms, 196 k-points, spin-polarised): 73 s on 16 vCPUs (AMD EPYC)."]}}